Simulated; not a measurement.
{"film": "amorphous In–Ga oxide (In:Ga = 2:1)", "defect": "an oxygen vacancy", "method": "Plane-wave PAW DFT in VASP 6.6.1, with the potentials In_d, Ga_d_GW, Zn, O and H, at 450 eV, in a periodic amorphous cell of about 72 metal atoms, made self-consistent at the one k-point (¼, ¼, ¼). Each run begins with a rough one in PBEsol, which in a charged cell gives a BRMIX warning, as it starts from neutral atoms. Every run is a single point at a structure that r²SCAN relaxed in our DFT code, in a cell that a learned potential had quenched. A defect's structure is a minimum from a search about one site. It needn't be the lowest there, nor its charge the stable one. The cell has one defect for about 100 O, and a uniform background cancels any charge. Its O are matched to the perfect film's by the least movement, which also names any vacant site, and a distance from the defect is from the nearest of that site and its H. r²SCAN and LAK are meta-GGAs, and HSE06 is a screened hybrid. A shift is a core electron's binding energy, as XPS sees it, less its element's mean in the perfect cell. An initial-state shift has no hole, and is that of the depth of r²SCAN's 1s level, for the metals too. A shift with the hole comes from the cost in total energy of taking an electron from one atom's O 1s, In 3d, Ga 2p or Zn 2p shell and out of the cell, while the valence electrons relax, without spin, and the atoms and the other core electrons are held. That cost less the 1s level's depth is set against its mean over eight O, or two atoms of that metal, drawn at random from the perfect cell, and the difference is added to the initial-state shift. A defect's cell is aligned with the perfect one on the levels of the half of the atoms that lie furthest from the defect. The atoms described are any hydroxyl's O, the nearest metal to any H on metal and, where electrons are trapped, the nearby metal or pair of metals whose spheres gain most s electrons in r²SCAN. Beside an H, those must also match the metals that hold the electrons in our DFT code. If that leaves no O or no metal, the most changed one is added, which is that within 4 Å whose 1s level the defect moves most, up or down. In, Ga and Zn count as bonded to O within 2.65, 2.35 and 2.5 Å, and to H within 2.45, 2.2 and 2.25, and H to O within 1.3.", "film's_making": "The film is modelled by 8 cubic, periodic and stoichiometric cells of 180 atoms, with no surface and no hydrogen of their own. A learned potential cooled each from a melt, at 10 K/ps from 1,900 to 700 K, at no pressure. r²SCAN relaxed the cells to zero pressure, though a cube keeps a shear stress of about 1 GPa, and aged them: it put a vacancy (neutral, and +2) or a proton at each O, or a hydride beside each metal atom, relaxed, undid that and relaxed again, and kept any form that was over 0.04 eV lower with no O–O or metal–metal bond. A wider search can still find lower ones. A sputtered or ALD film isn't made so, and its structure may differ.", "known_errors": "An initial-state shift can have the wrong sign beside a defect: in our first 450 or so defects, r²SCAN's hole added 0.4 to 1.0 eV at a hydroxyl, and took 0.3 to 1.0 eV from a metal with trapped electrons, 0.2 ± 0.1 from a hydride's metal and 0.1 ± 0.2 from an O beside a vacancy. Beside a charged defect that was alone, with no free carriers, the shifts would be roughly 0.2 eV higher for each positive charge and lower for each negative one, which can be 100% of them, and that isn't added. The few drawn atoms leave the zero of the shifts with a hole unsure by about 0.04 eV, or 8% of a shift of 0.5 eV. In five defects' cells, a cutoff of 600 eV or four k-points moved r²SCAN's shifts by at most 0.01 eV, or 2% of their mean size. Between gases, such shifts were within about 5% of those of PySCF with all electrons, though each metal had only two or three gases. No larger cell was tried, and no second code has repeated a film.", "lab_check": "Against hydroxyls' measured O 1s shifts in eight crystalline hydroxides and oxyhydroxides, r²SCAN's were 14% (0.16 eV) off on average, mostly too small, which passes our bar of 25%. LAK's and HSE06's were 12% off. In amorphous InGaZnO₄, ZnGa₂O₄ and ZnAl₂O₄, seven separations of O 1s from a metal's line, less the same in that metal's own oxide, were 92% (0.23 eV) off in r²SCAN, which misses that bar, though the sources themselves scatter by 0.1 to 0.3 eV. The shifts of metal–metal bonds in GaSe and InSe had the right sign and were 33% too small, but are too few for a test. No shift at a vacancy or a hydride was checked.", "series": "XPS shifts: oxygen vacancies in amorphous In–Ga oxide (In:Ga = 2:1)", "cell": {"name": "cell 7, site 137", "atoms_with_no_defect": "In48 Ga24 O108", "side_Å": 13.21, "film's_density_g/cm³": 6.44}, "charge": "0", "metals_about_the_vacant_site_in_the_perfect_film": "In4", "atoms_within_4_Å_of_the_defect_or_described_below,_by_their_numbers_in_this_cell,_xyz_in_Å": "the vacant site: 0.00 0.00 0.00; In 11: -1.34 0.94 0.44; In 24: 0.57 -1.02 -1.53; In 27: 1.57 1.68 -0.19; O 123: 1.87 0.25 1.35; In 16: 0.73 -1.60 1.68; O 139: -0.07 2.61 0.72; O 93: 0.64 -2.68 -0.19; O 156: -1.97 -1.96 0.19; O 136: -2.47 0.36 -1.46; O 149: 2.59 0.22 -1.47; O 111: -2.18 -0.08 2.16; O 74: -1.40 -1.90 -2.47; O 100: 0.40 0.02 -3.41; Ga 51: -2.86 -1.49 -1.31; O 126: 1.47 2.63 -2.17; In 20: -1.58 0.55 -3.35; O 178: -0.72 -2.88 2.39; O 112: 0.84 -0.80 3.69; O 151: -3.26 2.04 0.81; O 119: 2.68 -2.29 1.77; O 81: -0.35 1.88 3.45; Ga 68: 3.52 -0.63 1.74", "about_this_form": ["In r²SCAN this form's highest filled level lies over the conduction edge or within 0.3 eV of it, so in a larger cell the band may take its electrons."], "atoms": [{"line": "O 1s of atom 123", "is": "the most changed O within 4 Å", "neighbours_(and_how_many_O_each_metal_has)": "Ga at 1.91 Å (4 O), In at 2.12 Å (5 O), In at 2.21 Å (5 O), In at 2.31 Å (6 O)", "from_the_defect_Å": 2.32, "in_the_perfect_film": "Ga at 1.85 Å (4 O), In at 2.07 Å (6 O), In at 2.18 Å (6 O), In at 2.39 Å (6 O)", "moved_from_there_Å": 0.31, "initial-state_shift_in_r²SCAN_eV": 0.23, "of_which_the_change_from_the_perfect_film_eV": 0.6, "shift_with_the_hole_eV": {"r²SCAN": 0.12, "LAK": 0.07, "HSE06": 0.09}}, {"line": "In 3d of atom 11", "is": "a metal with a share of the trapped electrons", "neighbours": "O at 2.12, 2.16, 2.24 and 2.29 Å; nearest metal In at 3.07 Å", "from_the_defect_Å": 1.69, "in_the_perfect_film": "O at 2.09, 2.12, 2.13, 2.18 and 2.21 Å; nearest metal Ga at 3.02 Å", "moved_from_there_Å": 0.74, "s_electrons_gained_in_r²SCAN": 0.09, "initial-state_shift_in_r²SCAN_eV": 0.62, "of_which_the_change_from_the_perfect_film_eV": 0.46, "shift_with_the_hole_eV": {"r²SCAN": -0.13, "LAK": -0.14, "HSE06": -0.17}}, {"line": "In 3d of atom 24", "is": "a metal with a share of the trapped electrons", "neighbours": "O at 2.13, 2.16, 2.19, 2.35 and 2.37 Å; nearest metal In at 3.14 Å", "from_the_defect_Å": 1.92, "in_the_perfect_film": "O at 2.10, 2.11, 2.15, 2.22, 2.25 and 2.35 Å; nearest metal In at 3.07 Å", "moved_from_there_Å": 0.25, "s_electrons_gained_in_r²SCAN": 0.07, "initial-state_shift_in_r²SCAN_eV": 0.26, "of_which_the_change_from_the_perfect_film_eV": 0.33, "shift_with_the_hole_eV": {"r²SCAN": -0.45, "LAK": -0.47, "HSE06": -0.52}}], "other_atoms_within_4_Å": {"columns": "the atom (and its neighbours), its distance from the defect in Å, its initial-state shift in r²SCAN, and the change in that from the perfect film, in eV", "rows": ["In 27 (5 O, was 6 O) 2.31 0.02 0.38", "In 16 (5 O, was 6 O) 2.44 0.06 0.12", "O 139 (In2Ga) 2.71 -0.37 0.12", "O 93 (In4) 2.76 -0.12 0.09", "O 156 (In2Ga) 2.79 -0.31 0.05", "O 136 (In3Ga, was In2Ga) 2.89 0.81 0.45", "O 149 (In3Ga) 2.99 0.23 -0.03", "O 111 (In2Ga2) 3.07 0.24 0.25", "O 74 (In2Ga2) 3.41 0.15 0.09", "O 100 (In3) 3.43 -0.20 -0.10", "Ga 51 (4 O) 3.48 -0.03 0.15", "O 126 (In3Ga) 3.71 -0.04 -0.09", "In 20 (5 O, was 4 O) 3.74 0.23 0.07", "O 178 (In4, was In3) 3.81 -0.07 0.34", "O 112 (In2Ga) 3.87 -0.08 0.23", "O 151 (In3Ga) 3.93 0.24 -0.24", "O 119 (In2Ga) 3.94 -0.52 0.13", "O 81 (InGa2, was In2Ga) 3.95 -0.26 0.01", "Ga 68 (4 O) 3.98 -0.21 0.28"]}, "initial-state_shifts_in_r²SCAN_of_the_cell's_107_O": {"mean_change_from_the_perfect_film_of_the_15_within_4_Å_eV": 0.13, "greatest_eV": {"here": 0.9, "at_the_same_sites_in_the_perfect_film": 0.89}, "number_over_+0.8_eV": {"here": 6, "at_the_same_sites_in_the_perfect_film": 3}}, "mean_seconds_for_one_hole_on_16_vCPUs,_with_the_last_two_starting_from_r²SCAN's_orbitals": {"the start in PBEsol": 246, "r²SCAN": 372, "LAK": 485, "HSE06": 2421}, "run_times": ["r²SCAN ground state, with core levels and field gradients, in VASP, 2 runs (179 to 180 atoms): 698 to 745 s each on 16 vCPUs (AMD EPYC).", "single points with a core hole in r²SCAN, then LAK, then HSE06, in VASP, 3 runs (179 atoms): 2,545 to 4,687 s each on 16 vCPUs (AMD EPYC, Intel Xeon).", "LAK ground state, with core levels and field gradients, in VASP (179 atoms): 876 s on 16 vCPUs (AMD EPYC).", "HSE06 ground state, with core levels and field gradients, in VASP (179 atoms): 3,156 s on 16 vCPUs (Intel Xeon)."]}